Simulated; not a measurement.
{"material": "C49-TiSi₂ on BP(001)", "family": "semiconductors under one contact", "design": {"semiconductor": "BP", "face": "(001)", "contact": "C49-TiSi2"}, "name": "C49-TiSi₂ on BP(001)", "semiconductor": "BP", "semiconductor_face": "(001)", "contact": "C49-TiSi2", "contact_structure": "C49", "contact_space_group": "Cmcm", "spin": "none, so any magnetic order is left out", "terminating_element": null, "segregated_element": null, "method": "Periodic cells of alternating semiconductor and contact, each with two interfaces and its own orientation of the contact, which takes the strain. The learned potential PET-MAD chose each cell's endings and arrangement. Our DFT code then relaxed all but the semiconductor's middle in r²SCAN (PAW, 480 eV). A barrier joins r²SCAN's Fermi level to the bulk's HSE06 band edges through the electrostatic potential in that middle, with spin–orbit coupling in the valence edge. It and the interface energy are means of the cell's two interfaces. The interface energy is against the bulk semiconductor and the strained contact, whose strain energy is the learned potential's, at the chemical potentials given, which are in the middle of any range that is left free, and against the pure element for any added atoms. That with no reservoir has each cell at the potentials that favour it least, of those that the two crystals allow. A relaxation has settled once its forces are under 0.12 eV/Å and the next step promises under 0.03 eV, or once they are under 0.35 eV/Å and two steps have gained under 0.03 eV.", "check_against_measurements": {"summary": "The calculated electron barriers were compared with 84 published values, for cleanly laid metals and a few silicides on 16 semiconductors, and their difference between two semiconductors under one contact was 0.42 eV off (root mean square), or 0.38 eV without two partly finished cases. Diamond, SiC, GaN and ZnO were then set aside, as their barriers had been 0.6 to 1.2 eV off in separate checks of changing the contact, and on the other eleven it was 0.30 eV off, against 0.58 eV for predicting none, with barriers that were 0.16 eV too low on average, and nearly 0.4 eV on ZnS, ZnTe and CdTe. The difference between two contacts on one III–V crystal was worse than predicting none, and so was that between two nitrides or other such compounds on Si or Ge. On Ge, counting a later comparison, six of the seven contacts that were calculated under 0.35 eV measure 0.49 to 0.60. The ordered alloys, InAs, GaSb, AlSb, AlP, BP, BAs, BeTe, CdSe, the polar faces of CdS, compound contacts on any of these but Si and Ge, hole barriers, interface energies and the effect of changing the face are unchecked.", "properties": {"electron barrier": {"bar": "missed, with an error in a change of 0.42 eV, against a bar of 0.40 and 1.50 for predicting no change, once two partly finished cases are counted", "least_change_taken_as_resolved": "0.45 eV"}}, "failed": {"a barrier's change between two contacts on one III–V crystal": "an error in a change of 0.22 eV, against a bar of 0.40 and 0.17 for predicting no change", "a barrier's change between two nitrides or other such compounds on Si or Ge": "an error in a change of 0.36 eV, against a bar of 0.40 and 0.26 for predicting no change"}}, "notes": ["every interface is clean and at 0 K; the search lets the outer 3 to 4 Å of each crystal mix, which for a reactive metal can take up most or all of the contact, as that may be only 11 Å thick", "the search is short and can miss the lowest arrangement, and the barriers have no image lowering or band bending", "the k-mesh is shifted to leave out the zone's centre, so states at a band's very edge aren't sampled; a negative barrier means that the Fermi level lies in the band, and its size is rough", "VASP supplied the band edges' small steps from the k-mesh to the true extrema, and the spin–orbit shift"], "caution": "Some of these results are doubtful; see the notes after them.", "electron_barrier_eV": 0.94, "hole_barrier_eV": 1.0, "hse06_band_gap_eV": 1.95, "interface_energy_J_per_m2": 1.2, "interface_energy_with_no_reservoir_J_per_m2": 2.37, "values_are": "means over the cells", "cells_without_a_result": 0, "barrier_standard_error_eV": 0.12, "barrier_standard_error_is": "from the difference between a cell's two interfaces", "chemical_potentials_against_the_elements_eV": {"B": -0.48, "P": -0.48, "Ti": -0.83, "Si": -0.41}, "cells": [{"contact_face": "(010)", "contact_strains_percent": [1.6, 0.5], "area_angstrom2": 51.3, "formula": "B45P51Si39Ti25", "electron_barrier_eV": 1.01, "hole_barrier_eV": 0.93, "interface_energy_J_per_m2": 1.12, "rough_electron_barriers_at_the_semiconductors_upper_and_lower_faces_from_the_field_in_its_middle_eV": [0.8, 1.23], "k_mesh": [4, 4, 1], "largest_force_eV_per_angstrom": 0.095, "relaxation_settled": true, "thickest_mixed_layer_angstrom": 0.0, "contact_atoms": 64, "contact_atoms_over_3.6_angstrom_from_the_semiconductors": 46, "structure_from_the_learned_potential": {"lattice_angstrom": [[3.205, 6.409, 0.0], [-6.409, 3.205, 0.0], [1.553, 0.874, 41.158]], "species": ["Ti", "Ti", "Ti", "Ti", "Si", "Si", "Si", "Si", "Si", "Si", "Si", "Ti", "Ti", "Ti", "Ti", "P", "P", "P", "P", "P", "P", "B", "B", "B", "B", "B", "P", "P", "P", "P", "P", "B", "B", "B", "B", "B", "P", "P", "P", "P", "P", "B", "B", "B", "B", "B", "P", "P", "P", "P", "P", "B", "B", "B", "B", "B", "P", "P", "P", "P", "P", "B", "B", "B", "B", "B", "P", "P", "P", "P", "P", "B", "B", "B", "B", "B", "P", "P", "P", "P", "P", "B", "B", "B", "B", "B", "P", "P", "P", "P", "P", "B", "B", "B", "B", "B", "P", "P", "P", "P", "P", "B", "B", "B", "B", "B", "P", "P", "P", "P", "P", "Ti", "Ti", "Ti", "Ti", "Ti", "Si", "Si", "Si", "Si", "Si", "Si", "Si", "Si", "Ti", "Ti", "Ti", "Ti", "Si", "Si", "Si", "Si", "Si", "Si", "Si", "Si", "Ti", "Ti", "Ti", "Ti", "Si", "Si", "Si", "Si", "Si", "Si", "Si", "Si", "Ti", "Ti", "Ti", "Ti", "Si", "Si", "Si", "Si", "Si", "Si", "Si", "Si"], "cartesian_positions_angstrom": [[-3.877, 7.406, -15.267], [-5.526, 4.125, -15.259], [-0.688, 5.713, -15.228], [-2.264, 2.586, -15.221], [-1.467, 8.153, -14.639], [1.686, 6.565, -14.567], [-3.2, 4.985, -14.537], [0.259, 3.31, -14.427], [-3.061, 8.954, -13.063], [-1.449, 4.192, -13.059], [0.054, 7.335, -13.002], [-2.365, 6.505, -12.63], [-3.894, 3.398, -12.517], [-0.769, 1.769, -12.466], [1.076, 4.918, -12.33], [-4.724, 5.682, -11.964], [-1.555, 2.656, -10.224], [1.63, 6.672, -10.228], [-1.652, 6.874, -10.211], [-4.787, 2.747, -10.204], [1.564, 3.526, -10.118], [-3.184, 3.089, -9.108], [-0.031, 6.486, -9.104], [-3.18, 9.588, -9.082], [-0.014, 3.158, -9.068], [-3.21, 6.512, -9.06], [-3.186, 4.797, -8.049], [-0.045, 4.823, -8.002], [0.06, 1.574, -7.934], [-3.233, 8.041, -7.874], [0.01, 7.998, -7.866], [-1.619, 4.815, -6.843], [-4.761, 4.796, -6.823], [1.56, 4.82, -6.802], [-1.569, 1.588, -6.791], [-1.609, 8.022, -6.765], [-4.792, 3.214, -5.655], [1.603, 3.201, -5.686], [1.594, 6.407, -5.654], [-1.591, 3.211, -5.685], [-1.616, 6.401, -5.67], [-0.009, 6.409, -4.53], [-3.191, 3.206, -4.532], [-3.211, 6.411, -4.535], [0.002, 0.001, -4.53], [0.004, 3.204, -4.541], [-3.205, 1.602, -3.399], [-3.205, 4.807, -3.399], [-3.205, 8.012, -3.399], [0.0, 1.602, -3.399], [0.0, 4.807, -3.399], [1.602, 4.807, -2.266], [-1.602, 1.602, -2.266], [-1.602, 4.807, -2.266], [-1.602, 8.012, -2.266], [-4.807, 4.807, -2.266], [1.602, 6.409, -1.133], [-1.602, 3.205, -1.133], [-1.602, 6.409, -1.133], [-4.807, 3.205, -1.133], [1.602, 3.205, -1.133], [-3.205, 6.409, 0.0], [0.0, 0.0, 0.0], [0.0, 3.205, 0.0], [0.0, 6.409, 0.0], [-3.205, 3.205, 0.0], [-3.205, 8.012, 1.133], [0.0, 1.602, 1.133], [0.0, 4.807, 1.133], [-3.205, 1.602, 1.133], [-3.205, 4.807, 1.133], [-1.602, 4.807, 2.266], [-1.602, 8.012, 2.266], [-4.807, 4.807, 2.266], [1.602, 4.807, 2.266], [-1.602, 1.602, 2.266], [-1.602, 6.409, 3.399], [-4.807, 3.205, 3.399], [1.602, 3.205, 3.399], [1.602, 6.409, 3.399], [-1.602, 3.205, 3.399], [0.001, 3.207, 4.54], [-0.003, 6.413, 4.537], [-3.203, 3.198, 4.532], [-3.206, 6.402, 4.534], [0.001, 0.004, 4.529], [-0.006, 4.817, 5.676], [-3.203, 1.604, 5.677], [-3.198, 4.788, 5.667], [-3.204, 8.015, 5.651], [-0.005, 1.601, 5.676], [1.613, 4.854, 6.78], [-4.798, 4.78, 6.791], [-1.614, 7.996, 6.797], [-1.608, 1.631, 6.827], [-1.609, 4.776, 6.832], [1.607, 3.23, 7.833], [-4.817, 3.149, 7.938], [-1.613, 6.385, 7.944], [1.616, 6.462, 7.967], [-1.597, 3.204, 8.024], [-3.295, 6.446, 9.03], [0.102, 3.223, 9.035], [0.018, 6.416, 9.097], [-6.385, 3.23, 9.125], [-3.255, 3.137, 9.125], [-3.658, 4.76, 10.14], [0.266, 4.76, 10.239], [0.417, 1.698, 10.24], [-3.451, 8.066, 10.268], [0.004, 7.967, 10.365], [-1.716, 6.208, 10.646], [-0.619, 3.453, 12.323], [0.808, 6.672, 12.429], [-2.312, 8.195, 12.479], [-3.982, 5.032, 12.565], [0.029, 0.977, 12.953], [-3.096, 2.694, 12.993], [1.695, 4.231, 13.015], [-1.572, 5.818, 13.104], [-1.528, 1.827, 14.559], [0.081, 5.014, 14.574], [-4.755, 3.428, 14.579], [-3.163, 6.642, 14.645], [-0.733, 7.436, 15.203], [-2.326, 4.217, 15.215], [0.843, 2.619, 15.222], [2.459, 5.842, 15.232], [-3.944, 5.032, 17.182], [-0.736, 3.428, 17.186], [-2.337, 8.238, 17.185], [0.863, 6.64, 17.184], [1.665, 4.233, 17.214], [-1.535, 5.832, 17.211], [0.064, 1.024, 17.214], [-3.139, 2.629, 17.206], [-3.141, 6.63, 19.172], [0.061, 5.031, 19.181], [-4.741, 3.426, 19.18], [-1.543, 1.825, 19.182], [0.863, 2.626, 19.786], [-2.341, 4.229, 19.786], [2.467, 5.831, 19.784], [-0.74, 7.433, 19.788], [-3.944, 5.027, 21.364], [-0.736, 3.432, 21.365], [-2.339, 8.238, 21.366], [0.863, 6.628, 21.363], [0.055, 1.029, 21.955], [-3.132, 2.621, 21.962], [1.669, 4.226, 21.947], [-1.543, 5.831, 21.957], [-4.742, 3.434, 23.912], [-1.535, 1.828, 23.946], [-3.136, 6.635, 23.933], [0.067, 5.033, 23.936], [0.866, 2.638, 23.958], [-2.333, 4.231, 23.96], [2.467, 5.828, 23.955], [-0.731, 7.431, 23.956]]}, "structure_relaxed_in_r2scan": {"lattice_angstrom": [[3.205, 6.409, 0.0], [-6.409, 3.205, 0.0], [1.715, 0.815, 41.116]], "species": ["Ti", "Ti", "Ti", "Ti", "Si", "Si", "Si", "Si", "Si", "Si", "Si", "Ti", "Ti", "Ti", "Ti", "P", "P", "P", "P", "P", "P", "B", "B", "B", "B", "B", "P", "P", "P", "P", "P", "B", "B", "B", "B", "B", "P", "P", "P", "P", "P", "B", "B", "B", "B", "B", "P", "P", "P", "P", "P", "B", "B", "B", "B", "B", "P", "P", "P", "P", "P", "B", "B", "B", "B", "B", "P", "P", "P", "P", "P", "B", "B", "B", "B", "B", "P", "P", "P", "P", "P", "B", "B", "B", "B", "B", "P", "P", "P", "P", "P", "B", "B", "B", "B", "B", "P", "P", "P", "P", "P", "B", "B", "B", "B", "B", "P", "P", "P", "P", "P", "Ti", "Ti", "Ti", "Ti", "Ti", "Si", "Si", "Si", "Si", "Si", "Si", "Si", "Si", "Ti", "Ti", "Ti", "Ti", "Si", "Si", "Si", "Si", "Si", "Si", "Si", "Si", "Ti", "Ti", "Ti", "Ti", "Si", "Si", "Si", "Si", "Si", "Si", "Si", "Si", "Ti", "Ti", "Ti", "Ti", "Si", "Si", "Si", "Si", "Si", "Si", "Si", "Si"], "cartesian_positions_angstrom": [[-3.907, 7.442, -15.275], [-5.553, 4.159, -15.262], [-0.713, 5.759, -15.223], [-2.3, 2.615, -15.214], [-1.489, 8.187, -14.662], [1.658, 6.593, -14.589], [-3.238, 5.033, -14.543], [0.244, 3.336, -14.429], [-3.095, 8.983, -13.103], [-1.478, 4.223, -13.099], [0.045, 7.36, -13.033], [-2.416, 6.532, -12.651], [-3.933, 3.443, -12.562], [-0.754, 1.794, -12.514], [1.087, 4.911, -12.313], [-4.728, 5.68, -11.958], [-1.547, 2.664, -10.213], [1.628, 6.694, -10.192], [-1.664, 6.86, -10.193], [-4.776, 2.752, -10.197], [1.558, 3.488, -10.103], [-3.176, 3.089, -9.106], [-0.034, 6.479, -9.098], [-3.172, 9.593, -9.081], [-0.021, 3.156, -9.052], [-3.219, 6.498, -9.046], [-3.188, 4.792, -8.028], [-0.052, 4.821, -7.988], [0.061, 1.571, -7.924], [-3.232, 8.04, -7.879], [0.011, 7.996, -7.867], [-1.621, 4.816, -6.832], [-4.764, 4.791, -6.814], [1.561, 4.82, -6.804], [-1.571, 1.581, -6.788], [-1.609, 8.023, -6.766], [-4.793, 3.21, -5.652], [1.604, 3.202, -5.684], [1.594, 6.405, -5.652], [-1.592, 3.207, -5.682], [-1.616, 6.405, -5.667], [-0.009, 6.408, -4.529], [-3.193, 3.204, -4.531], [-3.211, 6.412, -4.534], [0.002, -0.001, -4.528], [0.004, 3.203, -4.54], [-3.205, 1.602, -3.399], [-3.205, 4.807, -3.399], [-3.205, 8.012, -3.399], [0.0, 1.602, -3.399], [0.0, 4.807, -3.399], [1.602, 4.807, -2.266], [-1.602, 1.602, -2.266], [-1.602, 4.807, -2.266], [-1.602, 8.012, -2.266], [-4.807, 4.807, -2.266], [1.602, 6.409, -1.133], [-1.602, 3.205, -1.133], [-1.602, 6.409, -1.133], [-4.807, 3.205, -1.133], [1.602, 3.205, -1.133], [-3.205, 6.409, 0.0], [0.0, 0.0, 0.0], [0.0, 3.205, 0.0], [0.0, 6.409, 0.0], [-3.205, 3.205, 0.0], [-3.205, 8.012, 1.133], [0.0, 1.602, 1.133], [0.0, 4.807, 1.133], [-3.205, 1.602, 1.133], [-3.205, 4.807, 1.133], [-1.602, 4.807, 2.266], [-1.602, 8.012, 2.266], [-4.807, 4.807, 2.266], [1.602, 4.807, 2.266], [-1.602, 1.602, 2.266], [-1.602, 6.409, 3.399], [-4.807, 3.205, 3.399], [1.602, 3.205, 3.399], [1.602, 6.409, 3.399], [-1.602, 3.205, 3.399], [-0.005, 3.208, 4.543], [-0.008, 6.412, 4.536], [-3.209, 3.198, 4.532], [-3.21, 6.407, 4.53], [-0.001, 0.007, 4.53], [-0.023, 4.818, 5.677], [-3.221, 1.6, 5.678], [-3.218, 4.797, 5.659], [-3.214, 8.019, 5.651], [-0.02, 1.602, 5.681], [1.599, 4.848, 6.772], [-4.81, 4.783, 6.791], [-1.633, 7.996, 6.807], [-1.636, 1.624, 6.829], [-1.641, 4.791, 6.823], [1.582, 3.234, 7.833], [-4.837, 3.158, 7.944], [-1.648, 6.385, 7.954], [1.59, 6.444, 7.958], [-1.652, 3.218, 7.999], [-3.347, 6.437, 9.066], [0.042, 3.23, 8.972], [-0.0, 6.398, 9.101], [-6.424, 3.243, 9.098], [-3.289, 3.153, 9.159], [-3.8, 4.757, 10.202], [0.232, 4.71, 10.229], [0.301, 1.715, 10.156], [-3.436, 8.125, 10.297], [0.03, 7.952, 10.358], [-1.754, 6.186, 10.636], [-0.516, 3.475, 12.372], [0.99, 6.624, 12.384], [-2.18, 8.172, 12.469], [-3.707, 5.012, 12.667], [0.232, 0.98, 12.952], [-2.927, 2.65, 13.01], [1.831, 4.17, 12.998], [-1.373, 5.83, 13.101], [-1.348, 1.793, 14.556], [0.25, 4.99, 14.58], [-4.58, 3.397, 14.61], [-2.987, 6.626, 14.638], [-0.554, 7.418, 15.207], [-2.152, 4.2, 15.203], [1.015, 2.595, 15.224], [2.628, 5.814, 15.211], [-3.785, 5.005, 17.182], [-0.58, 3.4, 17.174], [-2.186, 8.208, 17.186], [1.022, 6.609, 17.179], [1.816, 4.207, 17.19], [-1.38, 5.814, 17.19], [0.215, 1.0, 17.196], [-2.98, 2.595, 17.192], [-2.993, 6.608, 19.176], [0.208, 5.007, 19.178], [-4.595, 3.401, 19.176], [-1.392, 1.8, 19.18], [1.008, 2.603, 19.76], [-2.199, 4.204, 19.763], [2.611, 5.807, 19.761], [-0.596, 7.41, 19.761], [-3.802, 5.005, 21.342], [-0.598, 3.406, 21.339], [-2.2, 8.21, 21.341], [1.004, 6.609, 21.339], [0.197, 1.006, 21.904], [-3.001, 2.601, 21.91], [1.804, 4.206, 21.899], [-1.402, 5.807, 21.905], [-4.619, 3.404, 23.89], [-1.4, 1.802, 23.909], [-3.008, 6.604, 23.907], [0.197, 5.009, 23.911], [0.997, 2.608, 23.918], [-2.205, 4.208, 23.915], [2.601, 5.804, 23.915], [-0.604, 7.405, 23.907]]}}, {"contact_face": "(110)", "contact_strains_percent": [2.6, 0.5], "area_angstrom2": 51.3, "formula": "B45P51Si25Ti18", "electron_barrier_eV": 0.87, "hole_barrier_eV": 1.08, "interface_energy_J_per_m2": 1.29, "rough_electron_barriers_at_the_semiconductors_upper_and_lower_faces_from_the_field_in_its_middle_eV": [0.78, 0.97], "k_mesh": [4, 4, 1], "largest_force_eV_per_angstrom": 0.072, "relaxation_settled": true, "thickest_mixed_layer_angstrom": 0.4, "contact_atoms": 43, "contact_atoms_over_3.6_angstrom_from_the_semiconductors": 27, "structure_from_the_learned_potential": {"lattice_angstrom": [[3.205, 6.409, 0.0], [-6.409, 3.205, 0.0], [1.769, -4.328, 35.005]], "species": ["Si", "Si", "Si", "Si", "Si", "Si", "Ti", "Ti", "Ti", "Ti", "Si", "Ti", "P", "P", "P", "P", "P", "B", "B", "B", "B", "B", "P", "P", "P", "P", "P", "B", "B", "B", "B", "B", "P", "P", "P", "P", "P", "B", "B", "B", "B", "B", "P", "P", "P", "P", "P", "B", "B", "B", "B", "B", "P", "P", "P", "P", "P", "B", "B", "B", "B", "B", "P", "P", "P", "P", "P", "B", "B", "B", "B", "B", "P", "P", "P", "P", "P", "B", "B", "B", "B", "B", "P", "P", "P", "P", "P", "B", "B", "B", "B", "B", "P", "P", "P", "P", "P", "B", "B", "B", "B", "B", "P", "P", "P", "P", "P", "Ti", "P", "Ti", "Ti", "Ti", "Ti", "Si", "Si", "Si", "Si", "Si", "Si", "Si", "Si", "Ti", "Ti", "Ti", "Ti", "Si", "Si", "Si", "Si", "Si", "Si", "Si", "Si", "Ti", "Ti", "Ti", "Ti", "Si", "Si"], "cartesian_positions_angstrom": [[-0.889, 2.304, -14.404], [-4.14, 3.942, -14.382], [-3.212, 1.782, -14.124], [-0.053, 0.068, -13.944], [-2.935, 6.635, -13.404], [0.576, 4.913, -13.383], [-2.015, 3.996, -12.908], [1.168, 2.43, -12.866], [-1.638, 8.68, -12.29], [1.4, 7.3, -12.282], [-1.01, 6.308, -12.229], [0.123, 4.679, -10.855], [-1.702, 3.002, -10.464], [-4.771, 5.953, -10.253], [-4.841, 3.594, -10.203], [-1.573, 6.721, -10.139], [1.658, 6.355, -10.116], [-3.189, 3.243, -9.138], [-0.042, 3.109, -9.139], [-3.199, 6.366, -9.104], [0.018, 6.445, -9.035], [-6.389, 3.242, -9.017], [-3.202, 8.001, -7.967], [-0.015, 4.778, -7.963], [-3.143, 4.794, -7.943], [-3.206, 1.648, -7.941], [-0.039, 1.612, -7.895], [1.607, 4.801, -6.831], [-4.79, 4.816, -6.821], [-1.607, 8.002, -6.812], [-1.591, 4.793, -6.788], [-1.624, 1.627, -6.774], [-4.812, 3.206, -5.681], [1.613, 3.206, -5.677], [1.591, 6.408, -5.678], [-1.603, 3.21, -5.643], [-1.589, 6.408, -5.67], [0.002, 6.408, -4.531], [-3.212, 3.207, -4.53], [-3.198, 6.41, -4.537], [-0.004, -0.0, -4.541], [0.009, 3.204, -4.53], [-3.205, 1.602, -3.399], [-3.205, 4.807, -3.399], [-3.205, 8.012, -3.399], [0.0, 1.602, -3.399], [0.0, 4.807, -3.399], [1.602, 4.807, -2.266], [-1.602, 1.602, -2.266], [-1.602, 4.807, -2.266], [-1.602, 8.012, -2.266], [-4.807, 4.807, -2.266], [1.602, 6.409, -1.133], [-1.602, 3.205, -1.133], [-1.602, 6.409, -1.133], [-4.807, 3.205, -1.133], [1.602, 3.205, -1.133], [-3.205, 6.409, 0.0], [0.0, 0.0, 0.0], [0.0, 3.205, 0.0], [0.0, 6.409, 0.0], [-3.205, 3.205, 0.0], [-3.205, 8.012, 1.133], [0.0, 1.602, 1.133], [0.0, 4.807, 1.133], [-3.205, 1.602, 1.133], [-3.205, 4.807, 1.133], [-1.602, 4.807, 2.266], [-1.602, 8.012, 2.266], [-4.807, 4.807, 2.266], [1.602, 4.807, 2.266], [-1.602, 1.602, 2.266], [-1.602, 6.409, 3.399], [-4.807, 3.205, 3.399], [1.602, 3.205, 3.399], [1.602, 6.409, 3.399], [-1.602, 3.205, 3.399], [0.002, 3.207, 4.53], [-0.001, 6.413, 4.537], [-3.207, 3.204, 4.534], [-3.203, 6.406, 4.538], [-0.001, -0.002, 4.532], [0.005, 4.81, 5.666], [-3.213, 1.607, 5.676], [-3.206, 4.798, 5.674], [-3.2, 8.009, 5.672], [-0.004, 1.603, 5.656], [-1.603, 1.617, 6.792], [-1.589, 4.797, 6.799], [-4.826, 4.803, 6.799], [1.613, 4.795, 6.804], [-1.612, 8.019, 6.828], [1.615, 6.424, 7.911], [-1.617, 6.389, 7.935], [1.584, 3.188, 7.93], [-1.584, 3.199, 7.942], [-4.812, 3.228, 7.971], [0.01, 6.406, 9.014], [-3.243, 6.347, 9.055], [-3.178, 3.269, 9.065], [0.015, 3.176, 9.105], [-0.015, 0.036, 9.136], [-3.138, 1.646, 10.082], [-3.323, 7.941, 10.144], [-0.132, 4.79, 10.204], [-3.141, 4.798, 10.327], [0.126, 1.66, 10.441], [1.509, 6.419, 11.009], [-1.601, 7.912, 11.423], [1.556, 3.689, 11.964], [-1.51, 5.391, 12.106], [-4.454, 3.772, 12.579], [-1.081, 2.058, 12.735], [2.703, 5.895, 13.204], [-0.146, 7.346, 13.193], [-3.208, 6.089, 13.803], [0.013, 4.375, 13.838], [-2.315, 3.843, 14.133], [0.941, 2.195, 14.23], [-1.788, 8.707, 14.772], [1.453, 7.101, 14.944], [2.118, 4.551, 15.399], [-1.096, 6.18, 15.342], [-0.753, 2.86, 16.056], [-3.94, 4.449, 16.053], [0.041, 0.291, 16.552], [-3.222, 1.924, 16.545], [0.432, 5.201, 17.21], [-2.767, 6.802, 17.216], [1.348, 3.021, 17.592], [-1.858, 4.625, 17.576], [-1.404, 1.475, 18.232], [-4.622, 3.094, 18.247], [2.531, 5.366, 18.741], [-0.679, 6.948, 18.734], [-0.369, 3.644, 19.42], [-3.533, 5.232, 19.439], [0.395, 1.096, 19.982], [-2.831, 2.663, 19.876]]}, "structure_relaxed_in_r2scan": {"lattice_angstrom": [[3.205, 6.409, 0.0], [-6.409, 3.205, 0.0], [1.756, -4.328, 35.047]], "species": ["Si", "Si", "Si", "Si", "Si", "Si", "Ti", "Ti", "Ti", "Ti", "Si", "Ti", "P", "P", "P", "P", "P", "B", "B", "B", "B", "B", "P", "P", "P", "P", "P", "B", "B", "B", "B", "B", "P", "P", "P", "P", "P", "B", "B", "B", "B", "B", "P", "P", "P", "P", "P", "B", "B", "B", "B", "B", "P", "P", "P", "P", "P", "B", "B", "B", "B", "B", "P", "P", "P", "P", "P", "B", "B", "B", "B", "B", "P", "P", "P", "P", "P", "B", "B", "B", "B", "B", "P", "P", "P", "P", "P", "B", "B", "B", "B", "B", "P", "P", "P", "P", "P", "B", "B", "B", "B", "B", "P", "P", "P", "P", "P", "Ti", "P", "Ti", "Ti", "Ti", "Ti", "Si", "Si", "Si", "Si", "Si", "Si", "Si", "Si", "Ti", "Ti", "Ti", "Ti", "Si", "Si", "Si", "Si", "Si", "Si", "Si", "Si", "Ti", "Ti", "Ti", "Ti", "Si", "Si"], "cartesian_positions_angstrom": [[-0.875, 2.302, -14.43], [-4.132, 3.946, -14.372], [-3.196, 1.795, -14.147], [-0.03, 0.099, -13.918], [-2.942, 6.668, -13.395], [0.569, 4.927, -13.401], [-1.974, 3.986, -12.919], [1.169, 2.475, -12.89], [-1.594, 8.684, -12.268], [1.363, 7.322, -12.275], [-1.019, 6.302, -12.229], [0.103, 4.659, -10.877], [-1.722, 3.011, -10.467], [-4.784, 5.925, -10.237], [-4.83, 3.566, -10.151], [-1.57, 6.737, -10.136], [1.667, 6.352, -10.128], [-3.177, 3.236, -9.115], [-0.049, 3.099, -9.138], [-3.199, 6.368, -9.114], [0.018, 6.451, -9.03], [-6.393, 3.231, -9.005], [-3.205, 7.993, -7.959], [-0.015, 4.779, -7.97], [-3.141, 4.803, -7.937], [-3.195, 1.645, -7.93], [-0.036, 1.604, -7.894], [1.601, 4.797, -6.831], [-4.79, 4.815, -6.819], [-1.601, 8.001, -6.813], [-1.583, 4.795, -6.788], [-1.619, 1.628, -6.769], [-4.809, 3.205, -5.681], [1.61, 3.207, -5.676], [1.593, 6.405, -5.677], [-1.601, 3.211, -5.645], [-1.588, 6.408, -5.67], [0.003, 6.407, -4.531], [-3.209, 3.207, -4.53], [-3.198, 6.409, -4.538], [-0.001, -0.002, -4.542], [0.006, 3.205, -4.529], [-3.205, 1.602, -3.399], [-3.205, 4.807, -3.399], [-3.205, 8.012, -3.399], [0.0, 1.602, -3.399], [0.0, 4.807, -3.399], [1.602, 4.807, -2.266], [-1.602, 1.602, -2.266], [-1.602, 4.807, -2.266], [-1.602, 8.012, -2.266], [-4.807, 4.807, -2.266], [1.602, 6.409, -1.133], [-1.602, 3.205, -1.133], [-1.602, 6.409, -1.133], [-4.807, 3.205, -1.133], [1.602, 3.205, -1.133], [-3.205, 6.409, 0.0], [0.0, 0.0, 0.0], [0.0, 3.205, 0.0], [0.0, 6.409, 0.0], [-3.205, 3.205, 0.0], [-3.205, 8.012, 1.133], [0.0, 1.602, 1.133], [0.0, 4.807, 1.133], [-3.205, 1.602, 1.133], [-3.205, 4.807, 1.133], [-1.602, 4.807, 2.266], [-1.602, 8.012, 2.266], [-4.807, 4.807, 2.266], [1.602, 4.807, 2.266], [-1.602, 1.602, 2.266], [-1.602, 6.409, 3.399], [-4.807, 3.205, 3.399], [1.602, 3.205, 3.399], [1.602, 6.409, 3.399], [-1.602, 3.205, 3.399], [0.004, 3.204, 4.529], [-0.003, 6.411, 4.532], [-3.208, 3.199, 4.532], [-3.204, 6.403, 4.537], [-0.0, -0.005, 4.53], [0.002, 4.809, 5.662], [-3.214, 1.601, 5.672], [-3.209, 4.794, 5.669], [-3.204, 8.007, 5.669], [-0.002, 1.599, 5.654], [-1.602, 1.603, 6.78], [-1.594, 4.793, 6.793], [-4.824, 4.796, 6.798], [1.609, 4.794, 6.799], [-1.615, 8.006, 6.824], [1.613, 6.419, 7.91], [-1.619, 6.377, 7.934], [1.579, 3.184, 7.928], [-1.59, 3.19, 7.922], [-4.815, 3.215, 7.964], [0.002, 6.397, 9.013], [-3.246, 6.329, 9.057], [-3.176, 3.249, 9.05], [-0.002, 3.166, 9.085], [-0.007, 0.035, 9.128], [-3.163, 1.636, 10.078], [-3.307, 7.934, 10.126], [-0.116, 4.76, 10.211], [-3.166, 4.773, 10.308], [0.114, 1.67, 10.42], [1.516, 6.417, 10.997], [-1.618, 7.956, 11.416], [1.583, 3.759, 11.981], [-1.486, 5.395, 12.096], [-4.439, 3.799, 12.616], [-1.044, 2.053, 12.73], [2.718, 5.898, 13.21], [-0.15, 7.394, 13.186], [-3.184, 6.109, 13.813], [0.033, 4.41, 13.85], [-2.286, 3.876, 14.137], [0.972, 2.238, 14.248], [-1.774, 8.716, 14.772], [1.459, 7.121, 14.935], [2.112, 4.57, 15.413], [-1.083, 6.184, 15.354], [-0.744, 2.878, 16.062], [-3.932, 4.469, 16.066], [0.035, 0.301, 16.572], [-3.218, 1.932, 16.555], [0.431, 5.196, 17.232], [-2.766, 6.806, 17.229], [1.357, 3.038, 17.615], [-1.852, 4.647, 17.606], [-1.395, 1.491, 18.249], [-4.624, 3.111, 18.263], [2.526, 5.378, 18.766], [-0.668, 6.954, 18.772], [-0.365, 3.666, 19.452], [-3.52, 5.259, 19.474], [0.394, 1.11, 20.009], [-2.828, 2.684, 19.908]]}}], "notes_on_the_results": {"notes": ["in cells 1 and 2 the two interfaces together are rich in the semiconductor's anions, as the search could choose among a face's endings and add atoms; a real contact with fewer to draw on could have another barrier", "the search could add or remove atoms at the chemical potentials given, as if from a reservoir, and the interface energy includes what that gained; had the two crystals been their only source, with pure elements left over, the same cells would give 2.37 J/m², or less if those elements reacted in turn"]}, "run_times": ["structure search with the learned potential PET-MAD, 2 runs (139 to 160 atoms): 542 to 910 s each on 16 vCPUs (AMD EPYC, Intel Xeon).", "r²SCAN relaxation in our DFT code, 2 runs (139 to 160 atoms): 72 to 325 s each on 16 vCPUs (AMD EPYC, Intel Xeon).", "r²SCAN single point in our DFT code (160 atoms): 293 s on 16 vCPUs (AMD EPYC).", "r²SCAN single point in our DFT code (139 atoms): 101 s on 16 vCPUs (Intel Xeon)."]}